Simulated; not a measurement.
{"formula": "FeNbO4", "space_group": "C2/m", "property": "band gap and magnetic moments under pressure", "method": {"name": "r²SCAN+U (U = 2.5 eV on Fe), from cells of slightly less and more volume with the shape and atoms relaxed, at 0 K", "program": "dft", "known_error": "In our tests of r²SCAN on nine mostly stiff crystals without moments, the gap's dE/d ln V was on average 1.0 eV from the measured one and its dE/dP 7 meV per GPa, though a soft crystal's error per GPa can be many times that, and those tests say nothing of a magnet's slopes."}, "notes": ["The remaining notes are on the crystal's structure and ground state.", "In our tests on oxides, the gap in r²SCAN with a U missed measured ones by 0.5 eV on average, and was about as often too wide as too narrow.", "r²SCAN+U can choose the wrong magnetic order, or give one to a crystal that really has none."], "caution": "Some of these results are doubtful; see the notes after them.", "values": {"gap_slope_with_pressure_meV_per_GPa": -3.0, "gap_slope_with_log_volume_eV": 0.53, "least_direct_gap_slope_with_log_volume_eV": -0.11, "log_moment_slope_with_log_volume": 0.09, "hydrostatic_bulk_modulus_GPa": 177}, "structure": {"cell": {"a": 12.549, "b": 3.838, "c": 6.694, "beta": 107.55}, "sites": [["Fe", "4i", 0.1985, 0, 0.3103], ["Nb", "4i", 0.1032, 0, 0.7279], ["O", "4i", 0.054, 0, 0.3657], ["O", "4i", 0.137, 0, 0.0091], ["O", "4i", 0.2568, 0, 0.6472], ["O", "4i", 0.3651, 0, 0.2988]], "relaxed_in": "r²SCAN+U (U = 2.5 eV on Fe)", "starting_structure": "a calculated one from the Materials Project"}, "ground_state": {"method": "r²SCAN+U", "program": "dft", "energy_above_hull_meV_per_atom": 0, "band_gap_eV": 2.71, "magnetic_order": "antiferromagnetic"}, "notes_on_the_results": {"notes": ["With 2% less and more volume (steps of 0.02 in ln V), and the shape and atoms relaxed, in the same magnetic order, the pressure changes by +3.69 and −3.38 GPa, which is a bulk modulus of 177 GPa. Each 1% of volume changes a by 0.37%, b by 0.28% and c by 0.35%, and the angles too.", "The r²SCAN+U gap changes by −14 meV when squeezed and by +7 meV when stretched, so dE/d ln V is 0.53 eV and dE/dP is −3.0 meV per GPa. The two sides differ, so that slope is rough.", "The least direct gap changes by −2 meV when squeezed and by −6 meV when stretched, so its dE/d ln V is −0.11 eV and its dE/dP is 0.6 meV per GPa. The two sides differ, so that slope is rough.", "The integral of the spin density's size, which is 0.78 μB per atom, changes by −0.18% when squeezed and by +0.16% when stretched, so d ln m/d ln V is 0.09.", "A slope of under 1 eV in the volume is within the method's error, so even its sign is unsure."]}, "run_times": {"this_property": ["r²SCAN+U relaxation in a fixed cell, 9 runs (24 atoms, 144 k-points, spin-polarised): from 21 s (1 step) to 70 s (5 steps) on 16 vCPUs, summing to 7.7 min.", "r²SCAN+U single point with band energies, 3 runs (24 atoms, 144 k-points, spin-polarised): from 31 s (bands at 86 k-points) to 33 s (bands at 98 k-points) on 16 vCPUs (AMD EPYC), summing to 96 s.", "Together these used 2.5 vCPU-hours."]}}